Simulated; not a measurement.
{"material": "amorphous SiO₂/largely crystalline HfO₂ with an oxide layer of 75% La and 25% Ga", "family": "dipole layers between amorphous silica and largely crystalline hafnia", "design": {"dopant": "La", "codopant": "Ga", "share": 25}, "added_cations_1e14_per_cm2": {"Ga": 1.81, "La": 5.44}, "method": "Learned potentials made this structure. NEP89 quenched the two films, and PET-MAD relaxed them, and then, with every mass set to 25 u, melted the middle of the stack at 5000 K, held it at 3200 K for 4.5 ps, cooled it to 1400 K in 9 ps and then to 100 K, and relaxed it. r²SCAN at 500 eV (PAW, Γ point, dipole correction) then relaxed it for up to 12 steps, towards 0.12 eV/Å. Atoms tagged 0 stayed where the potentials put them, and those tagged 2 moved as one body. The undoped stacks' and crystalline oxides' values were calculated beforehand in the DFT code, with the same PAW files. A threshold shift is the vacuum step of a blank, which is the same stack with a layer of HfO₂, less this stack's.", "check_against_measurements": "This method missed its check: for six elements, differences between mean shifts were 0.32 V off, where 0.25 was allowed and predicting no change gives 0.44. That supports a large change's direction, and not its size. The other quantities are unchecked. No measured shift was compared for Ga.", "limits": "There is no silicon channel, gate metal or fixed charge, and the layer was put at the interface by hand. The potentials have no explicit long-range electrostatics. PET-MAD's energies favour large dipoles more than r²SCAN's do, so it probably exaggerates differences between layers. The slab's free faces can set its gap. The melt's height is fixed by an assumed volume for each oxide, which the added thickness mostly repeats.", "note": "This is one small glass. Its step scatters from glass to glass by 0.6 to 1.2 V, depending on the layer, so only the mean of many is a prediction. A state's shares are as the DFT code divides it among the atoms, and another division would give other shares.", "zero_of_the_shifts": "The blank only adds HfO₂ to HfO₂, which should shift nothing, yet its vacuum step lies 0.26 ± 0.05 V from that of the stack with no layer, for an unknown cause. So the zero of these shifts is unsure by about that much, and those from the blank were mostly more negative than the measured ones.", "threshold_shift_of_all_cells_V": {"mean": -0.557, "standard_error": 0.062, "cells": 128, "mean_from_the_stack_with_no_layer": -0.292}, "r2SCAN": {"vacuum_step_hafnia_less_silica_eV": -0.627, "slab_gap_eV": 4.174, "highest_filled_state_shares": {"O": 0.95, "Si": 0.0, "Hf": 0.04, "La": 0.0, "Ga": 0.0}, "lowest_empty_state_shares": {"O": 0.49, "Si": 0.05, "Hf": 0.11, "La": 0.3, "Ga": 0.05}, "threshold_shift_V": -1.013, "largest_force_left_eV_per_angstrom": 0.059, "dopants": {"Ga": {"effective_coordination_number": 3.88, "oxygen_bond_angstrom": 1.849, "share_of_its_oxygens_on_Si": 0.5, "share_of_its_oxygens_on_Hf": 0.12}, "La": {"effective_coordination_number": 5.9, "oxygen_bond_angstrom": 2.424, "share_of_its_oxygens_on_Si": 0.52, "share_of_its_oxygens_on_Hf": 0.52}}, "Si_O_Si_bridges": 41, "oxygens_on_one_Si": 15, "O_O_bonds": 0}, "HSE06_on_that_structure": {"vacuum_step_hafnia_less_silica_eV": -0.704, "slab_gap_eV": 5.301}, "structure_from_the_learned_potentials": {"cell_angstrom": [10.5, 10.5, 29.0], "elements": "O O Si O Si O Si O O O O Si O Si O O Si O O O O O O Si O O O O Si O O O Si Si Si O O Si O O Si O Si O O Si Si O O Si O Si Si O Si Si O O O O O O O O O O O Si O O Si Si O O Hf Hf O O O Hf Hf O O O O Hf Hf O Hf O Hf Hf O O O O O O O Hf Hf O O O O O O O O O Hf Hf O O O Hf Hf O O Hf O Hf O O O O Hf O Hf Hf O Hf Hf O O O O O Hf O Hf O O O O La O La O O La O O O O O La Ga O Ga O La La O", "tags": "00001100111011010101000000110000100001011011001110101111010001100100101011122122111212212221211121221111211112211212122221222111222112221212122111111111111111111111", "positions_angstrom": [[2.664, 7.051, 7.467], [5.564, 3.476, 7.939], [6.219, 0.589, 6.969], [2.446, 10.055, 8.879], [3.502, 2.03, 13.357], [6.793, 7.523, 13.795], [6.163, 3.412, 6.438], [1.375, 8.033, 5.434], [8.182, 9.557, 10.283], [6.599, 6.227, 9.989], [9.518, 8.116, 12.27], [8.824, 4.387, 7.256], [5.409, 5.439, 14.56], [5.893, 3.558, 14.575], [7.292, 1.156, 8.081], [3.779, 10.214, 15.905], [5.41, 6.345, 5.945], [4.097, 6.79, 9.923], [6.736, 7.254, 5.635], [9.918, 0.338, 9.212], [0.376, 8.959, 7.686], [8.032, 5.595, 7.936], [9.531, 3.603, 8.496], [0.558, 3.048, 8.518], [3.46, 4.846, 8.517], [6.916, 9.828, 6.234], [2.498, 2.526, 12.2], [7.666, 2.297, 17.431], [0.179, 8.973, 6.088], [4.008, 6.889, 5.251], [3.392, 2.081, 8.539], [5.607, 4.732, 5.621], [1.13, 3.328, 11.793], [7.649, 8.38, 6.426], [3.836, 6.4, 8.394], [9.908, 4.815, 6.116], [5.872, 1.86, 5.972], [7.618, 1.539, 15.992], [5.21, 6.528, 7.543], [0.437, 8.878, 10.304], [2.522, 0.807, 16.094], [7.77, 8.082, 8.037], [5.173, 5.716, 10.605], [9.033, 7.055, 9.979], [9.162, 8.438, 5.789], [3.307, 0.58, 7.916], [7.778, 6.753, 9.003], [9.297, 7.519, 14.932], [2.56, 1.584, 17.568], [0.934, 4.253, 6.01], [9.821, 4.901, 14.602], [4.21, 3.451, 8.802], [8.298, 0.558, 9.439], [5.675, 3.729, 16.206], [0.727, 9.814, 9.004], [5.346, 6.755, 13.624], [0.987, 2.714, 5.389], [4.845, 4.102, 10.315], [1.383, 4.032, 7.54], [1.86, 5.415, 5.377], [4.829, 0.07, 7.665], [1.219, 4.88, 12.207], [8.006, 1.674, 10.536], [2.594, 0.757, 6.461], [7.766, 3.491, 6.457], [10.476, 2.667, 12.843], [0.278, 0.039, 5.581], [2.464, 6.873, 5.847], [5.089, 6.157, 12.148], [0.528, 1.597, 7.77], [9.377, 8.476, 10.685], [1.073, 1.298, 6.24], [6.455, 1.885, 14.789], [9.87, 4.861, 17.97], [8.647, 5.152, 19.609], [2.405, 8.627, 23.329], [0.934, 8.63, 21.935], [5.144, 1.601, 18.179], [8.905, 8.638, 21.728], [2.407, 1.625, 23.328], [6.082, 10.248, 18.255], [10.028, 10.404, 20.095], [7.563, 0.056, 19.527], [1.259, 10.378, 23.749], [2.253, 3.202, 19.663], [2.406, 5.123, 23.326], [10.322, 3.376, 22.213], [4.657, 8.757, 18.114], [7.659, 5.129, 23.313], [3.704, 6.876, 23.698], [5.069, 6.878, 22.223], [3.581, 1.588, 19.567], [3.702, 10.376, 23.704], [7.468, 6.82, 19.931], [9.929, 8.84, 18.07], [2.253, 10.423, 19.679], [8.906, 1.628, 21.731], [7.524, 3.363, 19.753], [0.937, 5.126, 21.93], [5.066, 10.377, 22.225], [5.942, 6.864, 18.465], [4.752, 6.927, 20.087], [4.812, 10.353, 20.078], [7.233, 5.298, 17.912], [3.651, 8.631, 21.743], [9.957, 6.876, 19.984], [2.181, 8.66, 17.807], [4.796, 3.312, 20.087], [4.866, 6.858, 16.612], [6.181, 8.629, 21.929], [5.07, 3.377, 22.222], [3.265, 5.057, 19.686], [10.071, 3.394, 20.058], [6.183, 1.626, 21.936], [8.995, 1.879, 15.162], [10.324, 6.878, 22.211], [3.31, 8.62, 19.665], [8.956, 6.881, 23.681], [6.513, 10.376, 23.747], [7.658, 8.629, 23.314], [8.909, 5.13, 21.728], [8.638, 8.588, 19.614], [1.259, 3.378, 23.749], [8.954, 10.38, 23.691], [3.655, 1.624, 21.742], [2.114, 4.974, 17.925], [0.792, 3.367, 18.158], [2.271, 6.86, 19.714], [7.66, 1.626, 23.319], [10.321, 10.38, 22.216], [3.703, 3.373, 23.698], [3.49, 8.18, 16.247], [8.824, 1.699, 19.616], [6.183, 5.129, 21.928], [6.514, 3.381, 23.744], [1.261, 6.875, 23.744], [4.676, 4.997, 18.265], [8.954, 3.379, 23.684], [0.771, 10.319, 18.242], [3.655, 5.124, 21.742], [6.086, 3.448, 18.31], [0.937, 1.629, 21.934], [6.515, 6.88, 23.742], [4.445, 3.293, 13.837], [2.678, 1.741, 14.758], [8.147, 1.942, 12.709], [1.064, 3.386, 16.103], [3.462, 4.752, 16.057], [4.42, 0.813, 12.908], [7.272, 3.985, 13.826], [0.663, 6.848, 17.822], [7.814, 10.21, 13.464], [2.107, 6.814, 15.645], [0.943, 3.043, 10.139], [10.242, 1.592, 18.14], [7.177, 8.451, 18.096], [5.632, 10.021, 14.257], [10.359, 3.136, 14.779], [7.016, 0.056, 16.371], [8.431, 8.535, 13.695], [1.138, 0.007, 16.197], [7.874, 5.718, 15.496], [0.584, 6.523, 13.626], [4.279, 7.891, 14.151]]}, "structure_after_r2SCAN": {"cell_angstrom": [10.5, 10.5, 29.0], "elements": "O O Si O Si O Si O O O O Si O Si O O Si O O O O O O Si O O O O Si O O O Si Si Si O O Si O O Si O Si O O Si Si O O Si O Si Si O Si Si O O O O O O O O O O O Si O O Si Si O O Hf Hf O O O Hf Hf O O O O Hf Hf O Hf O Hf Hf O O O O O O O Hf Hf O O O O O O O O O Hf Hf O O O Hf Hf O O Hf O Hf O O O O Hf O Hf Hf O Hf Hf O O O O O Hf O Hf O O O O La O La O O La O O O O O La Ga O Ga O La La O", "tags": "00001100111011010101000000110000100001011011001110101111010001100100101011122122111212212221211121221111211112211212122221222111222112221212122111111111111111111111", "positions_angstrom": [[2.664, 7.051, 7.467], [5.564, 3.476, 7.939], [6.219, 0.589, 6.969], [2.446, 10.055, 8.879], [3.6, 1.934, 13.132], [6.863, 7.413, 13.789], [6.163, 3.412, 6.438], [1.375, 8.033, 5.434], [8.18, 9.571, 10.269], [6.607, 6.212, 9.96], [9.514, 8.111, 12.255], [8.824, 4.387, 7.256], [5.492, 5.298, 14.484], [5.89, 3.478, 14.404], [7.292, 1.156, 8.081], [3.753, 10.068, 15.654], [5.41, 6.345, 5.945], [4.111, 6.775, 9.924], [6.736, 7.254, 5.635], [9.923, 0.323, 9.188], [0.376, 8.959, 7.686], [8.032, 5.595, 7.936], [9.531, 3.603, 8.496], [0.558, 3.048, 8.518], [3.46, 4.846, 8.517], [6.916, 9.828, 6.234], [2.544, 2.361, 12.0], [7.593, 2.124, 17.244], [0.179, 8.973, 6.088], [4.008, 6.889, 5.251], [3.392, 2.081, 8.539], [5.607, 4.732, 5.621], [1.192, 3.212, 11.711], [7.649, 8.38, 6.426], [3.836, 6.4, 8.394], [9.908, 4.815, 6.116], [5.872, 1.86, 5.972], [7.583, 1.39, 15.789], [5.21, 6.528, 7.543], [0.436, 8.878, 10.302], [2.512, 0.674, 15.824], [7.77, 8.082, 8.037], [5.191, 5.678, 10.57], [9.042, 7.063, 9.969], [9.162, 8.438, 5.789], [3.307, 0.58, 7.916], [7.788, 6.753, 8.999], [9.386, 7.386, 14.91], [2.497, 1.384, 17.32], [0.934, 4.253, 6.01], [9.9, 4.771, 14.383], [4.21, 3.451, 8.802], [8.308, 0.557, 9.401], [5.517, 3.477, 16.012], [0.735, 9.809, 9.004], [5.434, 6.637, 13.586], [0.987, 2.714, 5.389], [4.845, 4.07, 10.292], [1.383, 4.032, 7.54], [1.86, 5.415, 5.377], [4.829, 0.07, 7.665], [1.349, 4.75, 12.119], [8.022, 1.706, 10.448], [2.594, 0.757, 6.461], [7.766, 3.491, 6.457], [10.527, 2.533, 12.708], [0.278, 0.039, 5.581], [2.464, 6.873, 5.847], [5.168, 6.07, 12.111], [0.528, 1.597, 7.77], [9.372, 8.488, 10.683], [1.073, 1.298, 6.24], [6.454, 1.772, 14.58], [9.696, 4.711, 17.605], [8.496, 4.993, 19.309], [2.238, 8.45, 23.023], [0.767, 8.453, 21.63], [5.041, 1.407, 17.914], [8.738, 8.461, 21.422], [2.24, 1.448, 23.023], [5.948, 10.065, 17.98], [9.885, 10.235, 19.778], [7.426, -0.127, 19.243], [1.092, 10.201, 23.444], [2.112, 3.039, 19.379], [2.239, 4.946, 23.021], [10.155, 3.199, 21.908], [4.533, 8.577, 17.829], [7.492, 4.952, 23.007], [3.537, 6.699, 23.393], [4.902, 6.7, 21.917], [3.442, 1.412, 19.276], [3.535, 10.199, 23.398], [7.308, 6.653, 19.658], [9.799, 8.708, 17.752], [2.094, 10.256, 19.397], [8.738, 1.45, 21.425], [7.387, 3.202, 19.514], [0.77, 4.949, 21.624], [4.899, 10.2, 21.92], [5.789, 6.683, 18.198], [4.584, 6.747, 19.794], [4.662, 10.164, 19.779], [7.08, 5.113, 17.655], [3.484, 8.454, 21.437], [9.804, 6.703, 19.651], [2.045, 8.528, 17.497], [4.65, 3.11, 19.808], [4.618, 6.62, 16.421], [6.014, 8.452, 21.624], [4.903, 3.199, 21.917], [3.102, 4.915, 19.402], [9.924, 3.245, 19.736], [6.016, 1.448, 21.631], [8.99, 1.767, 15.028], [10.157, 6.701, 21.906], [3.157, 8.465, 19.367], [8.789, 6.704, 23.375], [6.346, 10.198, 23.442], [7.491, 8.452, 23.009], [8.742, 4.952, 21.422], [8.509, 8.429, 19.301], [1.092, 3.2, 23.444], [8.787, 10.203, 23.386], [3.488, 1.447, 21.437], [1.96, 4.838, 17.661], [0.652, 3.233, 17.903], [2.109, 6.722, 19.413], [7.493, 1.449, 23.013], [10.154, 10.203, 21.91], [3.536, 3.196, 23.393], [3.389, 8.034, 15.977], [8.682, 1.529, 19.297], [6.016, 4.952, 21.623], [6.347, 3.204, 23.438], [1.094, 6.698, 23.438], [4.536, 4.788, 18.026], [8.786, 3.202, 23.378], [0.662, 10.169, 17.91], [3.488, 4.946, 21.437], [5.942, 3.255, 18.085], [0.77, 1.452, 21.628], [6.348, 6.702, 23.437], [4.515, 3.236, 13.528], [2.802, 1.674, 14.556], [8.162, 1.844, 12.615], [1.074, 3.181, 15.89], [3.357, 4.564, 15.822], [4.505, 0.723, 12.649], [7.324, 3.872, 13.724], [0.527, 6.716, 17.487], [7.853, 10.105, 13.4], [2.017, 6.665, 15.339], [0.959, 2.978, 10.085], [10.144, 1.438, 17.846], [7.046, 8.255, 17.794], [5.62, 9.901, 14.024], [10.37, 2.994, 14.586], [6.978, -0.094, 16.142], [8.485, 8.464, 13.756], [1.105, -0.103, 15.84], [8.008, 5.524, 15.397], [0.596, 6.461, 13.4], [4.325, 7.767, 14.016]]}, "run_times": ["melt and quench of 2 cells with the learned potential PET-MAD, 64 runs (164 atoms): 2,234 to 7,259 s each on 4 vCPUs (AMD EPYC, Intel Xeon).", "r²SCAN relaxation, 128 runs (164 atoms): 120 to 1,363 s each on 16 vCPUs (AMD EPYC, Intel Xeon).", "HSE06 single point, 4 runs (164 atoms): 431 to 812 s each on 16 vCPUs (AMD EPYC, Intel Xeon)."]}